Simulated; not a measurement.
{"formula": "NiCr2Ti3(PO4)6", "space_group": "P1", "property": "Bader charges", "method": {"name": "r²SCAN+U (U = 2.4 eV on Ni, 1 eV on Cr and 1.4 eV on Ti), with Bader's analysis of the density", "program": "our DFT code", "known_error": "In our tests on over 100 crystals, our DFT code's and VASP's mean charges of an element differed by 0.01 e in the median, and by about 0.3 e at most, in perchlorates, where our DFT code's match a calculation with all the electrons."}, "notes": ["Sites are numbered by element in the order of the structure's list, and are given only where an element's atoms differ by 0.05 e or more.", "A Bader charge is not an oxidation state: in a salt it's usually smaller, and in an alloy it also counts how the atoms share the space.", "Our own script averages the atoms' charges, and gives any maximum of the density on a bond between two like atoms of a non-metal or metalloid to those atoms.", "The remaining notes are on the crystal's structure and ground state.", "In our tests on oxides, the gap in r²SCAN with a U missed measured ones by 0.5 eV on average, and was about as often too wide as too narrow.", "r²SCAN+U can choose the wrong magnetic order, or give one to a crystal that really has none.", "With a U, an order of the d orbitals can distort a crystal far more than it really does."], "caution": "The crystal's structure or ground state is in some doubt; see the notes after the results.", "structure": {"cell": {"a": 8.435, "b": 8.438, "c": 8.571, "alpha": 118.34, "beta": 91.58, "gamma": 119.26}, "sites": [["Ni", "1a", 0, 0, 0], ["Cr", "1a", 0.1424, 0.7234, 0.8641], ["Cr", "1a", 0.6401, 0.7192, 0.358], ["Ti", "1a", 0.2821, 0.4268, 0.7126], ["Ti", "1a", 0.4952, 0.0076, 0.5041], ["Ti", "1a", 0.7852, 0.4214, 0.2092], ["P", "1a", 0.0945, 0.9212, 0.6046], ["P", "1a", 0.1869, 0.5045, 0.106], ["P", "1a", 0.3948, 0.2308, 0.3215], ["P", "1a", 0.5922, 0.9218, 0.8207], ["P", "1a", 0.6907, 0.5049, 0.8946], ["P", "1a", 0.8894, 0.1967, 0.3911], ["O", "1a", 0.0228, 0.5207, 0.1715], ["O", "1a", 0.0551, 0.3798, 0.5827], ["O", "1a", 0.0982, 0.8878, 0.7633], ["O", "1a", 0.1377, 0.1469, 0.671], ["O", "1a", 0.162, 0.2964, 0.0509], ["O", "1a", 0.1895, 0.538, 0.9418], ["O", "1a", 0.2343, 0.0458, 0.1361], ["O", "1a", 0.249, 0.9049, 0.522], ["O", "1a", 0.3386, 0.3504, 0.4852], ["O", "1a", 0.3842, 0.6982, 0.2697], ["O", "1a", 0.3937, 0.7466, 0.811], ["O", "1a", 0.4779, 0.1323, 0.3789], ["O", "1a", 0.5246, 0.5244, 0.8538], ["O", "1a", 0.5526, 0.8917, 0.6287], ["O", "1a", 0.5565, 0.4111, 0.3019], ["O", "1a", 0.634, 0.2762, 0.7395], ["O", "1a", 0.6369, 0.1441, 0.9835], ["O", "1a", 0.7081, 0.5321, 0.0859], ["O", "1a", 0.7288, 0.0342, 0.4295], ["O", "1a", 0.7492, 0.8934, 0.8451], ["O", "1a", 0.8251, 0.32, 0.3494], ["O", "1a", 0.8831, 0.6713, 0.9005], ["O", "1a", 0.897, 0.7467, 0.4428], ["O", "1a", 0.9368, 0.0675, 0.236]], "relaxed_in": "r²SCAN+U (U = 2.4 eV on Ni, 1 eV on Cr and 1.4 eV on Ti)", "starting_structure": "a calculated one from the Materials Project"}, "values": {"mean_charges_e": {"Ni": 1.47, "Cr": 1.6, "Ti": 2.48, "P": 3.9, "O": -1.48}, "charges_of_unlike_sites_e": {"O1": -1.43, "O2": -1.48, "O3": -1.52, "O4": -1.44, "O5": -1.52, "O6": -1.5, "O7": -1.52, "O8": -1.45, "O9": -1.45, "O10": -1.5, "O11": -1.49, "O12": -1.44, "O13": -1.45, "O14": -1.49, "O15": -1.5, "O16": -1.45, "O17": -1.43, "O18": -1.49, "O19": -1.49, "O20": -1.52, "O21": -1.43, "O22": -1.51, "O23": -1.51, "O24": -1.52}, "mean_basin_volumes_Å3": {"Ni": 8.6, "Cr": 11.9, "Ti": 6.8, "P": 2.8, "O": 15.2}}, "ground_state": {"method": "r²SCAN+U", "program": "our DFT code", "energy_above_hull_meV_per_atom": 51, "magnetic_order": "ferromagnetic", "kind_of_order_is_decided_in_this_method": false}, "notes_on_the_results": {"notes": ["The remaining notes are on the crystal's structure and ground state.", "The crystal's relaxation began in space group R3 with 36 atoms in the primitive cell, and didn't keep that symmetry.", "The lowest calculated mixture of competing phases rests on the fitted energy of Ni, with which that metal's compounds are usually off by 0.1 eV for each of its atoms, and seldom by over 0.3. Alloys and other metal-rich compounds of Ni are left out in r²SCAN+U, and one of them might lower the mixture.", "The magnetic order is undecided, since the lowest states are too close to rank with confidence."]}, "run_times": {"this_property": ["Our DFT code, r²SCAN+U single point with Bader charges (36 atoms, 120 k-points, spin-polarised): 3.9 min on 16 vCPUs (AMD EPYC)."]}}